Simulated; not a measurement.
{"material": "amorphous Si₁₉As₉Sb₇Se₆₅", "family": "infrared chalcogenide glasses", "design": {"base": "Se", "second": "As", "second_percent": 9, "third": "Sb", "third_percent": 7, "fourth": "Si", "fourth_percent": 19}, "nominal_atomic_percent": {"As": 9.0, "Sb": 7.0, "Se": 65.0, "Si": 19.0}, "method": "One cell of this glass, which learned potentials quenched from the melt and DFT then relaxed. One cell's values scatter about the glass's. The melts were cooled under a load, which was chosen to bring six trial glasses near their measured densities. So fast a quench leaves more disorder than a real glass has, and the composition may really crystallise or unmix. VASP then calculated the cells in r²SCAN+rVV10 at one k-point, without spin. A cell counts as relaxed if no force is over 0.15 eV/Å. A learned potential proposes how the ions follow a strain or a field, and directions in which it slides are pinned. That can leave one cell's modulus a fifth too high. The moduli are Voigt's averages, an upper bound. Neighbours are counted within 0.4 Å of the sum of their covalent radii but not across four-membered rings, and their means are over the atoms. The mean bond length averages each kind of bond's median. The formation energy is from the elements' crystals and molecules, whose runs had their own cutoff and k-meshes, with no correction. The electrons' responses are plain r²SCAN's. The spectrum is of independent electrons on a finer mesh, with the empty bands raised by HSE06's shift. Tauc's line is fitted where α is 100,000 to 400,000 per cm. The index is at 1550 nm, from that spectrum alone. The index leaves out the defects' absorption, below the Tauc gap or under 0.25 eV in r²SCAN. A nearly gapless cell's index can be a fifth from the others'.", "check_against_measurements": {"summary": "Against measurements on chalcogenide films and glasses, this method's mean error, and its root-mean-square error in a change, were: density 3% low and 4% (32 cases, and 1 with no value); Young's modulus 14% low and 20% (32 cases); index 7% high and 11% (18 cases); dielectric constant κ 4% high and 24% (8 cases, and 2 with no value); Tauc gap 22% low and 29% (27 cases). Over amorphous materials of all sorts, they were 1% high and 2% for 50 bond lengths, and 1% high and 13% for 53 coordination numbers. Between like materials the Tauc gap did no better than predicting no change. There were too few cases to judge dielectric constant κ. No formation energy or thermal conductivity was compared.", "properties": {"density": {"bar": "met", "least_change_taken_as_resolved": "10%"}, "Young's modulus": {"bar": "missed, with an error in a change of 20%, against a bar of 13% and 44% for predicting no change", "least_change_taken_as_resolved": "22%"}, "refractive index": {"bar": "missed, with an error in a change of 11%, against a bar of 3.5% and 22% for predicting no change", "least_change_taken_as_resolved": "13%"}, "mean bond length": {"bar": "missed, with an error in a change of 2.7% among films, against a bar of 2% and 22% for predicting no change", "least_change_taken_as_resolved": "4%"}, "mean coordination number": {"bar": "missed, with an error in a change of 13% (15% among films), against a bar of 10% and 69% for predicting no change", "least_change_taken_as_resolved": "17%"}}, "failed": {"Tauc gap, between like materials": "an error in a change of 29%, against a bar of 9% and 24% for predicting no change"}}, "atoms_in_the_cell": {"As": 9, "Sb": 7, "Se": 65, "Si": 19}, "density_g_per_cm3": 3.803, "youngs_modulus_gpa": 11.66, "mean_coordination": 2.54, "mean_bond_length_angstrom": 2.373, "formation_energy_ev_per_atom": -0.286, "bulk_modulus_gpa": 9.231, "shear_modulus_gpa": 4.521, "failures": [], "structure_from_the_learned_potential": {"cubic_cell_side_angstrom": 14.594, "positions_angstrom": {"As": [[1.742, 13.544, 6.49], [5.499, 7.295, 7.321], [2.327, 1.981, 2.465], [0.828, 5.288, 2.457], [10.476, 12.625, 10.796], [4.763, 4.641, 14.531], [9.927, 9.305, 3.173], [2.565, 8.839, 13.074], [5.844, 14.163, 4.022]], "Sb": [[4.868, 0.546, 7.933], [10.574, 6.706, 13.624], [3.792, 1.257, 13.279], [8.79, 6.029, 6.926], [14.428, 10.58, 3.238], [8.417, 9.937, 6.951], [14.537, 5.002, 11.993]], "Se": [[10.036, 5.303, 11.486], [9.69, 10.345, 10.978], [8.23, 7.904, 13.592], [4.822, 13.807, 1.788], [4.903, 8.252, 13.328], [4.163, 2.09, 5.91], [0.645, 10.376, 10.614], [5.346, 5.426, 5.779], [13.917, 14.363, 9.125], [6.846, 11.577, 13.272], [10.341, 1.824, 12.529], [10.701, 4.734, 8.149], [11.53, 12.681, 7.232], [9.927, 14.489, 4.339], [5.781, 1.274, 11.526], [12.895, 9.34, 4.944], [10.927, 10.891, 1.609], [8.346, 12.775, 1.564], [9.648, 10.947, 4.89], [2.887, 4.226, 3.115], [5.396, 4.038, 9.065], [2.447, 12.998, 4.258], [9.189, 6.106, 4.323], [7.601, 9.225, 2.308], [9.518, 5.019, 0.694], [0.326, 1.498, 3.817], [0.651, 11.45, 7.0], [6.662, 8.508, 5.603], [12.793, 5.732, 5.693], [12.274, 0.651, 0.988], [1.956, 4.686, 7.356], [5.068, 2.306, 0.654], [14.04, 0.42, 12.579], [12.279, 6.603, 2.358], [10.225, 1.163, 9.012], [6.513, 4.731, 12.89], [1.137, 7.206, 3.87], [8.201, 13.393, 10.316], [3.868, 12.838, 7.386], [2.546, 7.023, 10.328], [13.12, 3.504, 10.363], [8.542, 2.783, 6.001], [14.564, 7.667, 8.031], [8.011, 2.055, 2.348], [12.797, 4.349, 13.827], [12.355, 1.799, 6.366], [6.083, 5.781, 1.619], [3.11, 11.179, 12.759], [10.825, 12.896, 13.196], [1.123, 13.56, 1.036], [13.283, 12.849, 3.811], [6.175, 11.931, 4.671], [1.337, 6.397, 0.315], [1.108, 2.56, 0.435], [13.573, 7.406, 11.693], [11.43, 3.173, 3.329], [4.855, 11.474, 1.502], [1.776, 8.699, 0.758], [13.024, 9.933, 1.144], [5.884, 10.262, 10.197], [10.097, 8.126, 7.691], [3.361, 8.35, 6.897], [2.799, 1.296, 9.296], [13.022, 10.657, 9.778], [3.021, 3.48, 12.104]], "Si": [[11.556, 3.693, 12.015], [7.584, 5.925, 14.507], [11.996, 0.205, 7.958], [6.885, 11.327, 2.565], [13.54, 12.272, 8.244], [8.019, 14.456, 3.063], [0.527, 8.117, 10.203], [9.534, 2.116, 4.039], [5.197, 10.304, 12.402], [11.864, 0.332, 13.347], [10.437, 2.662, 7.297], [0.606, 13.909, 3.267], [7.651, 11.366, 11.144], [2.097, 6.861, 8.058], [4.273, 2.573, 10.437], [14.41, 0.647, 0.216], [13.475, 7.291, 4.192], [11.288, 5.347, 4.011], [4.146, 4.032, 7.112]]}}, "structure_relaxed_by_dft": {"cubic_cell_side_angstrom": 14.645, "positions_angstrom": {"As": [[1.734, 13.616, 6.541], [5.542, 7.311, 7.362], [2.345, 2.001, 2.453], [0.826, 5.317, 2.46], [10.502, 12.71, 10.84], [4.768, 4.663, 14.596], [9.955, 9.357, 3.204], [2.591, 8.802, 13.172], [5.879, 14.216, 4.072]], "Sb": [[4.849, 0.591, 7.924], [10.651, 6.657, 13.706], [3.798, 1.257, 13.36], [8.853, 6.009, 6.962], [14.47, 10.657, 3.2], [8.479, 9.95, 7.04], [14.587, 5.033, 11.963]], "Se": [[10.129, 5.31, 11.517], [9.739, 10.419, 11.034], [8.332, 7.898, 13.725], [4.825, 13.877, 1.811], [4.947, 8.233, 13.316], [4.068, 2.124, 5.92], [0.59, 10.431, 10.71], [5.381, 5.439, 5.81], [13.931, 14.399, 9.146], [6.858, 11.58, 13.322], [10.437, 1.804, 12.523], [10.833, 4.727, 8.098], [11.549, 12.697, 7.25], [9.933, 14.539, 4.386], [5.768, 1.25, 11.566], [12.97, 9.4, 4.93], [10.959, 10.974, 1.664], [8.357, 12.827, 1.562], [9.687, 10.964, 4.957], [2.89, 4.251, 3.124], [5.376, 3.993, 9.089], [2.43, 13.12, 4.292], [9.22, 6.139, 4.355], [7.621, 9.268, 2.35], [9.573, 4.926, 0.665], [0.312, 1.559, 3.804], [0.65, 11.515, 7.053], [6.759, 8.514, 5.66], [12.832, 5.801, 5.684], [12.351, 0.692, 0.978], [1.966, 4.759, 7.396], [5.074, 2.329, 0.683], [14.136, 0.403, 12.631], [12.293, 6.622, 2.345], [10.246, 1.162, 9.012], [6.526, 4.743, 12.956], [1.124, 7.253, 3.854], [8.21, 13.446, 10.364], [3.89, 12.925, 7.365], [2.52, 7.078, 10.376], [13.21, 3.459, 10.378], [8.559, 2.812, 6.015], [14.642, 7.777, 8.03], [8.031, 2.033, 2.357], [12.894, 4.336, 13.839], [12.364, 1.732, 6.338], [6.116, 5.813, 1.618], [3.126, 11.129, 12.741], [10.9, 12.958, 13.248], [1.15, 13.647, 1.069], [13.309, 12.917, 3.812], [6.222, 11.98, 4.689], [1.251, 6.434, 0.316], [1.123, 2.603, 0.428], [13.546, 7.406, 11.641], [11.464, 3.183, 3.384], [4.828, 11.54, 1.532], [1.844, 8.685, 0.843], [13.034, 9.987, 1.136], [5.953, 10.285, 10.211], [10.133, 8.117, 7.773], [3.416, 8.385, 6.94], [2.772, 1.295, 9.318], [13.039, 10.689, 9.815], [3.027, 3.468, 12.17]], "Si": [[11.642, 3.686, 12.026], [7.647, 5.898, 14.573], [12.011, 0.179, 7.967], [6.884, 11.375, 2.558], [13.559, 12.304, 8.279], [8.04, 14.49, 3.085], [0.499, 8.176, 10.233], [9.555, 2.12, 4.054], [5.236, 10.291, 12.41], [11.95, 0.332, 13.392], [10.474, 2.652, 7.292], [0.576, 14.007, 3.293], [7.68, 11.414, 11.195], [2.109, 6.931, 8.1], [4.251, 2.543, 10.484], [14.492, 0.671, 0.213], [13.506, 7.345, 4.167], [11.314, 5.378, 4.02], [4.138, 4.061, 7.132]]}}, "run_times": ["melt and quench on a learned NEP in LAMMPS, and an anneal on PET-MAD-S 1.6, 6 runs (100 atoms): 1,843 to 1,908 s each on 4 vCPUs (AMD EPYC).", "r²SCAN+rVV10 relaxation in VASP, 6 runs (100 atoms): 409 to 907 s each on 16 vCPUs (AMD EPYC, Intel Xeon).", "r²SCAN response to a field in VASP, 2 runs (100 atoms): 2,083 to 4,744 s each on 16 vCPUs (AMD EPYC).", "r²SCAN+rVV10 force constants in VASP, 2 runs (100 atoms): 744 to 2,122 s each on 16 vCPUs (AMD EPYC).", "r²SCAN+rVV10 elastic constants in VASP, 6 runs (100 atoms): 888 to 1,403 s each on 16 vCPUs (AMD EPYC, Intel Xeon).", "HSE06 levels in VASP, 4 runs (100 atoms): 159 to 1,822 s each on 16 vCPUs (AMD EPYC, Intel Xeon).", "r²SCAN optical spectrum in VASP, 4 runs (100 atoms): 529 to 1,355 s each on 16 vCPUs (AMD EPYC, Intel Xeon).", "r²SCAN response to a field in VASP, with no result, 2 runs: 99 to 112 s each on 16 vCPUs (AMD EPYC)."]}